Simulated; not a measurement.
{"formula": "C8H8Br2", "space_group": "P2_1/c", "property": "band gap under pressure", "method": {"name": "r²SCAN+rVV10, from cells of slightly less and more volume with the shape and atoms relaxed, at 0 K", "program": "dft", "known_error": "In our tests of r²SCAN on nine mostly stiff crystals without moments, the gap's dE/d ln V was on average 1.0 eV from the measured one and its dE/dP 7 meV per GPa, though a soft crystal's error per GPa can be many times that."}, "notes": ["Its molecules, chains or layers are only weakly bound to one another, so the modulus, and any slope per GPa, is rough.", "The remaining notes are on the crystal's structure and ground state.", "In a crystal of molecules, the gap in r²SCAN+rVV10 was typically 35 to 45% narrower than by G₀W₀ in our tests."], "values": {"gap_slope_with_pressure_meV_per_GPa": -156, "gap_slope_with_log_volume_eV": 1.91, "least_direct_gap_slope_with_log_volume_eV": 1.49, "hydrostatic_bulk_modulus_GPa": 12.2}, "structure": {"cell": {"a": 6.159, "b": 10.403, "c": 8.18, "beta": 130.09}, "sites": [["C", "4e", 0.0689, 0.0953, 0.1409], ["C", "4e", 0.2132, 0.5616, 0.518], ["C", "4e", 0.2907, 0.0355, 0.1647], ["C", "4e", 0.4049, 0.5724, 0.1666], ["H", "4e", 0.2671, 0.5085, 0.1693], ["H", "4e", 0.3778, 0.6117, 0.5307], ["H", "4e", 0.3414, 0.5692, 0.0074], ["H", "4e", 0.3678, 0.671, 0.1901], ["Br", "4e", 0.1494, 0.2303, 0.33]], "relaxed_in": "r²SCAN+rVV10", "starting_structure": "a measured one from the Crystallography Open Database"}, "ground_state": {"method": "r²SCAN+rVV10", "program": "dft", "energy_above_hull_meV_per_atom": 111, "band_gap_eV": 3.82, "magnetic_order": "none"}, "notes_on_the_results": {"notes": ["With 2% less and more volume (steps of 0.02 in ln V), and the shape and atoms relaxed, the pressure changes by +0.27 and −0.22 GPa, which is a bulk modulus of 12.2 GPa. Each 1% of volume changes a by 0.37%, b by 0.25% and c by 0.36%, and the angles too.", "The r²SCAN+rVV10 gap changes by −39 meV when squeezed and by +37 meV when stretched, so dE/d ln V is 1.91 eV and dE/dP is −156.4 meV per GPa.", "The least direct gap changes by −30 meV when squeezed and by +29 meV when stretched, so its dE/d ln V is 1.49 eV and its dE/dP is −121.9 meV per GPa."]}, "run_times": {"this_property": ["r²SCAN+rVV10 relaxation in a fixed cell, 7 runs (36 atoms, 96 k-points): from 8 s (2 steps) to 29 s (6 steps) on 16 vCPUs, summing to 2.3 min.", "r²SCAN+rVV10 single point with band energies, 3 runs (36 atoms, 36 k-points): from 6 s (bands at 36 k-points) to 9 s (bands at 34 k-points) on 16 vCPUs, summing to 22 s.", "Together these used 43 vCPU-minutes."]}}